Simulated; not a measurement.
{"defect": "Ti in place of Si", "place": "1.6 Å into the amorphous SiO₂ from interface 2, Si(001) under SiO₂", "stack": "SiO₂ on Si(001) (model 3)", "series": ["an impurity on one Si site of amorphous SiO₂ (at atom Si120) in a stack of SiO₂ on Si(001) (model 3), by its element"], "model": "The clean cell has 208 atoms and is 10.9 × 10.9 Å in the plane. It repeats 18 Å of Si and 12 Å of amorphous SiO₂, with no vacuum. In the plane the Si has r²SCAN's lattice constant (a = 5.444 Å). The film is one small, fully bonded network of about 2.2 g/cm³, which stands in for the glass. The channel's atoms with one, two and three bonds to O number 2, 5 and 2 at interface 1, and 2, 5 and 0 at interface 2. The cell is one of 48 networks that were annealed by switching bonds under a model of springs, with six H atoms on chosen sorts of site. The learned potential PET-MAD relaxed the lowest, and r²SCAN chose among eight for a low energy, a clean gap, a small field in the channel and a usual density. The cell was aged until 47 anneals and pushes with PET-MAD proposed nothing that r²SCAN put 0.01 eV lower. r²SCAN then relaxed its atoms and its period. A real interface has many local structures, and this is only one. The disorder of so small a cell leaves a built-in field of about 0.5 V/nm in the film, in HSE06, which shifts its levels with depth.", "method": "Plane-wave PAW DFT in our DFT code, with waves that fade out about a cutoff of 510 eV and end at 561, the one k-point (¼, ¼, ¼) and 0.01 eV of Gaussian smearing. The meta-GGA r²SCAN and the screened hybrid HSE06 each relaxed all the atoms, at a fixed lattice. The learned potential PET-MAD, which knows no charge, relaxed 46 starts near this site and proposed 11 forms. Rough neutral single points, and then the relaxed states' orbitals, suggested which charges could be stable with the Fermi level between about -1.6 and 2.7 eV on HSE06's scale below. No charge past ±4 was tried, nor past ±2 in a cell that differs from the clean one only by an O atom or an added H. r²SCAN relaxed the likeliest forms, and some that were built by rule, with the charge 0, −1, −2, −3 or −4. In each charge that it held, it also relaxed any new form among the lowest two that another learned potential found from those forms and 32 or more distortions. That search had two rounds, whose starts and forms are counted together, repeats included. The second had more and other distortions, and handed up to twice as many forms to r²SCAN. HSE06 relaxed the lowest of them and further starts, with the charge 0 or −1. Each charge's lowest state was then solved again, in every functional, with a free spin and a search for lower electronic states. A charge counts only if it stays at the defect. Its periodic images are removed by this study's own solution of Komsa and Pasquarello's model, with a Gaussian charge and a fitted dipole between layers of calculated permittivity, lined up at the far atoms. As a check, HSE06 relaxed each state again in a cell of twice the area, without that search. A layer's band edges are calculated apart, in the same functional on a k-mesh, and lined up by the potential at its inner atoms. They are the bulk material's, and lack a thin layer's confinement, though a monolayer's are those of the lone sheet. A crystal's have r²SCAN's shift from spin–orbit coupling, which nothing else has, and a glass's lie in the tails of its bands. No energy has vibrations or temperature.", "known_errors": "Against 10 measured levels of dangling bonds at Si and SiC under SiO₂, HSE06 was 0.58 eV off on average (28% of the gap). That failed our check, as it did no better between like cases than predicting no change. On Si its +1/0 levels were on average 0.31 eV too low (28%), and its 0/−1 levels 0.13 eV too high (12%). On SiC those of a C adatom over a second-layer C, which may not be the measured centre, were 2.01 eV too high (62%). Against 46 measured levels of main-group defects in bulk crystals, placed in the middle of such stacks' channels, HSE06 gave a value for 43, and was 0.13 eV off on average (7% of the gap). That missed our marks, but beat predicting no change between like cases. Against 24 measured levels of transition metals placed likewise, HSE06 was 0.18 eV off on average (13% of the gap). That passed our check. Against 9 measured levels in insulators, which are less surely assigned, HSE06 gave a value for 7, and was 0.54 eV off on average (8% of the insulator's calculated gap), mostly too low. That missed our marks, but beat predicting no change between like cases. Against 36 measured valence offsets at insulators, HSE06 was 0.73 eV off on average (36% of their size), mostly too low. That missed our marks, but beat predicting no change between like cases. HSE06's isotropic hyperfine couplings were a median of 22% from 9 measured ones. That missed our marks, but beat predicting no change between like cases. This stack's HSE06 barrier for holes from Si into amorphous SiO₂, as a mean over its interfaces, is 0.69 eV (15%) under the median of 4 laboratories' measurements. This stack's HSE06 barrier for electrons from the valence edge of Si into amorphous SiO₂, as a mean over its interfaces, is 0.55 eV (13%) under the median of 2 laboratories' measurements. A 4×4 k-mesh moved r²SCAN's formation energies of seven defects by up to 0.03 eV (about 1%) in a stack on Si that is 12 Å wide, and a Si vacancy's by 0.18 eV (about 5%) in one of 11 Å. The search for forms had one round unless the method says two, and it can miss a lower one, above all in a glass. After one round, a harder search put some charge over 0.1 eV lower in r²SCAN in 18 of 70 random defects, by 0.55 eV on average (19% of those formation energies) and up to 1.3. After two, a third round did so in 8 of 50 others, by 0.47 eV on average (23% of those formation energies) and up to 1.0. A state with fewer than two unpaired electrons had our DFT code's light search for lower electronic states, and its standard one lowered none of 180 such states. In 139 defects, VASP's r²SCAN levels on the same structures differed by 0.02 eV on average (0.8% of the first layer's HSE06 gap).", "notes": ["None of the other charges that were tried gave HSE06 a deep level in that range. This cell can't show a shallow level.", "The defect may have further levels in its own layer's wider gap, since a charge whose orbital lies in the bands of Si can't be kept on it here."], "conventions": "Edges, levels and orbitals count from each functional's own valence edge of Si, where that layer comes nearest to the defect. A formation energy has the Fermi level there, and exchanges atoms with hcp Ti and Si. A solid element has its r²SCAN structure, a dense k-mesh, and no spin unless it's Cr, Mn, Fe, Co or Ni. A hybrid's energy for a metal is a doubtful zero, as the program often warned there of an unstable state, and its search lowered Co and Ni by 0.1 to 0.3 eV an atom. Atoms keep their numbers in the clean stack. The near atoms' places count from the defect's centre, with z across the layers. Each is at its periodic image nearest that, so a bond may cross the cell's edge. An IAO charge is an atom's charge in our DFT code's intrinsic atomic orbitals.", "the_site_in_the_clean_stack_in_HSE06": {"atoms": [{"atom": "Si120", "bonds_angstrom": ["O 1.610", "O 1.619", "O 1.620", "O 1.626"], "bond_angles_degrees": [105.9, 108.1, 110.3, 110.3, 111.0, 111.3], "iao_charge": 1.83}]}, "band_edges_eV": {"HSE06": {"Si": {"valence": 0.0, "conduction": 1.13}, "amorphous SiO₂": {"valence": -4.05, "conduction": 3.42}}, "HISS": {"Si": {"valence": 0.0, "conduction": 1.41}, "amorphous SiO₂": {"valence": -4.54, "conduction": 4.0}}, "TASK": {"Si": {"valence": 0.0, "conduction": 1.0}, "amorphous SiO₂": {"valence": -3.81, "conduction": 4.68}}, "r²SCAN": {"Si": {"valence": 0.0, "conduction": 0.76}, "amorphous SiO₂": {"valence": -3.45, "conduction": 2.91}}, "G₀W₀ from HSE06, in the bulk crystal, on HSE06's scale, with no like correction to the defect's levels": {"known_error": "G₀W₀'s edges aren't shown to be better than the hybrids'. It has no vertex terms or vibrations, its gap of Si is 1.41 eV, or 26% over the 1.12 measured at room temperature, and a start from r²SCAN made seven crystals' gaps 6 to 15% narrower.", "Si": {"valence": -0.55, "conduction": 0.86}}}, "lowest held charges as the Fermi level rises through the gap of Si": {"HSE06": ["0"], "HISS": ["0"], "TASK": ["0"], "r²SCAN": ["0"]}, "charge_states": [{"charge": "0", "formation_energy_eV": {"HSE06": -0.78, "HISS": -0.76, "r²SCAN": -0.67}, "in_HSE06": {"net_spin_moment_mu_B": 0, "atoms": [{"atom": "Ti209", "bonds_angstrom": {"O155": 1.769, "O161": 1.79, "O170": 1.801, "O202": 1.809}, "bond_angles_degrees": [103.2, 108.2, 108.9, 111.2, 111.4, 113.6], "iao_charge": 1.57}], "new_bonds_angstrom": {"O155–Ti209": 1.77, "O161–Ti209": 1.79, "O170–Ti209": 1.8, "O202–Ti209": 1.81}, "largest_move_of_a_host_atom_angstrom": {"within 5 Å": 0.28, "beyond": 0.18}, "included_correction_for_periodic_images_eV": 0.0, "near_atoms_angstrom": {"Ti209": [0.0, 0.0, 0.0], "O155": [1.1, 0.79, 1.13], "O161": [-1.16, -0.99, 0.94], "O170": [0.89, -1.07, -1.14], "O202": [-0.83, 1.39, -0.81], "Si133": [-1.67, 2.71, -0.43], "Si140": [0.77, -1.66, -2.65], "Si4": [-1.75, -1.69, 2.3], "Si5": [1.66, 1.56, 2.46], "O187": [-1.73, 2.93, 1.17], "O143": [-0.71, -2.32, -2.81], "O163": [1.07, -0.39, -3.62], "O185": [3.78, -1.36, 0.8], "O178": [-3.16, 2.47, -1.01], "O151": [-2.9, -2.68, -1.44], "H110": [1.57, -3.83, 0.97], "H113": [-3.39, -0.47, -2.59]}}, "change of HSE06's formation energy in a cell of twice the area, eV": 0.01, "higher_forms_without_the_electronic_search": {"r²SCAN": [{"eV_higher": 1.5, "net_spin_moment_mu_B": 0, "new_bonds_angstrom": {"Si4–Ti209": 2.7, "Si15–O161": 1.65, "O155–Ti209": 1.79, "O170–Ti209": 1.81, "O202–Ti209": 1.8}, "broken_bonds_angstrom": {"Si4–Si15": 3.14}}]}}], "to_add_to_HSE06's_formation_energies_eV": {"with Si from amorphous SiO₂ that is in equilibrium with the element O": -8.58}, "charges_tried_and_not_held": {"HSE06": {"−1": "an electron lay in the stack's own empty states, wholly or in part"}, "r²SCAN": {"−1": "an electron lay in the stack's own empty states, wholly or in part", "−2": "an electron lay in the stack's own empty states, wholly or in part", "−3": "an electron lay in the stack's own empty states, wholly or in part", "−4": "an electron lay in the stack's own empty states, wholly or in part"}}, "agreement_of_the_functionals": {"formation_energies_of_one_sign": "1 of 1"}, "run_times": ["r²SCAN relaxation in our DFT code (208 atoms): 37 s on 16 vCPUs (AMD EPYC).", "search of the defect's forms with the learned potential PET-MAD, 2 runs (208 atoms): 189 to 366 s each on 16 vCPUs (AMD EPYC).", "r²SCAN single point with a search for lower states in our DFT code (208 atoms): 67 s on 16 vCPUs (AMD EPYC).", "r²SCAN rough single points on the proposed forms in our DFT code, 3 runs (208 atoms): 20 to 71 s each on 16 vCPUs (AMD EPYC 9755, Intel Xeon).", "r²SCAN relaxation in our DFT code, 9 runs (208 atoms): 11 to 23 s each on one H100.", "relaxations with a learned potential, and not DFT, 2 runs (208 atoms): 6 to 10 s each on one shared H100.", "r²SCAN single point with a search for lower states in our DFT code (208 atoms): 12 s on one H100.", "HSE06 relaxation in our DFT code, 2 runs (208 to 416 atoms): 17 to 32 s each on one H200.", "HSE06 single point with a search for lower states in our DFT code (208 atoms): 27 s on one H200.", "HSE06 relaxation in our DFT code, 3 runs (208 to 416 atoms): 14 to 51 s each on one H100.", "HSE06 single point with a search for lower states in our DFT code (208 atoms): 28 s on one H100.", "HISS single point with a search for lower states in our DFT code (208 atoms): 44 s on one H100.", "HISS single point with a search for lower states in our DFT code (208 atoms): 50 s on one H200.", "TASK single point with a search for lower states in our DFT code (208 atoms): 12 s on one H100.", "TASK single point with a search for lower states in our DFT code (208 atoms): 72 s on 16 vCPUs (AMD EPYC)."]}